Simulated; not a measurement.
{"formula": "HfZrAg3", "space_group": "P4/nmm", "property": "Bader charges", "method": {"name": "r²SCAN, with Bader's analysis of an all-electron density by linearised augmented plane waves (LAPW), on the structure that was relaxed by PAW", "program": "The DFT code, after a first analysis in the DFT code", "known_error": "LAPW is used since a first analysis by PAW showed a very flat density between the atoms. There a small change of the density can create, remove or multiply the electrons outside the atoms, and the DFT code warns that even a small error or strain can change an atom's charge by over 1 e. We give no figure for LAPW's own error, and these values are for one functional, one volume and one k-mesh, and for its default basis. A larger basis can still change or remove a faint maximum."}, "notes": ["A Bader charge is not an oxidation state: in a salt it's usually smaller, and in an alloy it also counts how the atoms share the space.", "Our own script averages the atoms' charges, and gives any maximum of the density on a bond between two like atoms of a non-metal or metalloid to those atoms.", "Electrons between the atoms, as in an electride, count as an atom's unless the density has a maximum there.", "The values leave out spin–orbit coupling.", "The remaining notes are on the crystal's structure and ground state.", "r²SCAN can give a metal moments that are too large, or that the real one lacks, and can choose the wrong order."], "structure": {"origin_choice": 2, "cell": {"a": 3.495, "c": 15.595}, "sites": [["Hf", "2c", 0.25, 0.25, 0.0586], ["Zr", "2c", 0.25, 0.25, 0.6474], ["Ag", "2c", 0.25, 0.25, 0.2519], ["Ag", "2c", 0.25, 0.25, 0.4548], ["Ag", "2c", 0.25, 0.25, 0.8411]], "relaxed_in": "r²SCAN", "starting_structure": "a calculated one, made by putting other elements into a structure from the Materials Project or the Crystallography Open Database and relaxing it with the learned potential PET-OMat"}, "values": {"mean_charges_e": {"Hf": 0.83, "Zr": 1.47, "Ag": -0.75}, "mean_basin_volumes_Å3": {"Hf": 18.3, "Zr": 15.4, "Ag": 20.5}, "electrons_outside_the_atoms_per_formula_unit": 0.04}, "ground_state": {"method": "r²SCAN", "program": "dft", "energy_above_hull_meV_per_atom": 19, "magnetic_order": "antiferromagnetic"}, "notes_on_the_results": {"notes": ["The density has maxima away from the nuclei, whose 0.04 electrons per formula unit belong to no atom.", "Those maxima are faint: on the way to a nearby nucleus the density falls by at most 0.15%. The charges of a formula unit's atoms add up to the electrons outside the atoms, and so depend on them too.", "No other run in this record confirms LAPW's figures.", "The LAPW run was spin-polarised, and its cell of 20 atoms ended with an absolute magnetisation of 2.71 μB, for the first analysis's 2.70."]}, "run_times": {"this_property": ["r²SCAN single point with Bader charges (20 atoms, 242 k-points, spin-polarised): 78 s on 16 vCPUs (Intel Xeon).", "r²SCAN all-electron LAPW single point with Bader charges (20 atoms, 242 k-points, spin-polarised): 4.4 min on 16 vCPUs (Intel Xeon).", "Together these used 91 vCPU-minutes."]}}